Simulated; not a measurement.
{"formula": "GeO2", "space_group": "P4_2/mnm", "property": "Seebeck coefficient against doping and temperature", "of": {"carriers": "holes"}, "method": {"name": "Boltzmann equation at a constant relaxation time, on r²SCAN's bands with spin–orbit coupling", "program": "The DFT code and BoltzTraP2 26.3.1", "known_error": "In our only tests with gaps over 1 eV in r²SCAN, on three oxides and TiCoSb, whose gaps reach 2.2 eV, it fell short of all 14 measured coefficients, typically by a third."}, "notes": ["BoltzTraP2 interpolated the bands from 118 k-points that symmetry leaves distinct, and misses further points near the edges by about 1 meV.", "Each mass is that of one parabolic band with as many holes and the same conductivity or Seebeck coefficient.", "The values without an axis are for grains of all orientations side by side.", "While one sign of carrier conducts, the coefficient depends on how the relaxation time changes with energy, and not on its length. The second set of values has scattering in proportion to the density of states, which in doped crystals missed measurements by more, nearly always falling short, and sometimes had the wrong sign.", "Doping only moves the Fermi level in the static crystal's bands, which is crude at 10²¹ per cm³. Phonon drag and polarons are left out, and whether the crystal can be so doped or so heated isn't calculated.", "The remaining notes are on the crystal's structure and ground state.", "The gap in r²SCAN is typically 20 to 30% too narrow, by our tests."], "caution": "Some of these results are doubtful; see the notes after them.", "values": {"net_doping_per_cm3": [1e+18, 1e+19, 1e+20, 1e+21], "seebeck_coefficient_microvolt_per_K": {"300 K": [532, 336, 155, 46], "600 K": [627, 429, 238, 89], "900 K": [686, 488, 293, 127]}, "seebeck_coefficient_with_scattering_by_density_of_states_microvolt_per_K": {"300 K": [478, 283, 112, 20], "600 K": [570, 372, 183, 44], "900 K": [622, 425, 231, 69]}, "seebeck_coefficient_by_axis_microvolt_per_K": {"a": {"300 K": [532, 336, 154, 44], "600 K": [626, 428, 237, 86], "900 K": [683, 485, 290, 122]}, "c": {"300 K": [532, 336, 155, 49], "600 K": [629, 432, 241, 97], "900 K": [693, 496, 302, 140]}}, "conductivity_over_relaxation_time_1e18_per_ohm_m_s": {"300 K": [0.02, 0.2, 2.0, 17], "600 K": [0.019, 0.19, 1.8, 16], "900 K": [0.017, 0.17, 1.7, 15]}, "conductivity_over_relaxation_time_by_axis_1e18_per_ohm_m_s": {"a": {"300 K": [0.023, 0.23, 2.2, 19], "600 K": [0.021, 0.21, 2.1, 18], "900 K": [0.02, 0.2, 1.9, 17]}, "c": {"300 K": [0.015, 0.15, 1.4, 12], "600 K": [0.014, 0.14, 1.4, 12], "900 K": [0.013, 0.13, 1.3, 12]}}, "fermi_level_below_the_valence_band_top_eV": {"300 K": [-0.1, -0.03, 0.04, 0.23], "600 K": [-0.25, -0.13, 0.0, 0.22], "900 K": [-0.42, -0.24, -0.06, 0.2]}, "conductivity_mass_in_electron_masses": {"300 K": [1.4, 1.4, 1.4, 1.7], "600 K": [1.5, 1.5, 1.5, 1.8], "900 K": [1.6, 1.6, 1.6, 1.8]}, "seebeck_mass_in_electron_masses": {"300 K": [1.4, 1.4, 1.4, 1.5], "600 K": [1.4, 1.4, 1.4, 1.6], "900 K": [1.5, 1.5, 1.5, 1.6]}, "highest_power_factor_over_relaxation_time_1e10_W_per_m_K2_s": {"300 K": 4.8, "600 K": 13, "900 K": 25}, "doping_at_that_power_factor_per_cm3": {"300 K": 1e+20, "600 K": 4e+20, "900 K": 1e+21}, "seebeck_coefficient_at_that_power_factor_microvolt_per_K": {"300 K": 132, "600 K": 131, "900 K": 127}, "gap_of_these_bands_eV": 2.52}, "structure": {"cell": {"a": 4.411, "c": 2.87}, "sites": [["Ge", "2a", 0, 0, 0], ["O", "4f", 0.306, 0.306, 0]], "relaxed_in": "r²SCAN", "starting_structure": "a measured one from the Crystallography Open Database"}, "ground_state": {"method": "r²SCAN", "program": "dft", "energy_above_hull_meV_per_atom": 0, "magnetic_order": "none"}, "notes_on_the_results": {"notes": ["The bands have a gap of 2.52 eV, against a gap of 2.51 eV without spin–orbit coupling.", "Within 0.3 eV of their top, the valence bands have maxima at Γ (one valley).", "The highest power factor is sought among the dopings of 10¹⁷ to 10²¹ per cm³ that give the coefficient the carriers' own sign, and leave the Fermi level within 0.5 eV of the gap. At 900 K it is still rising at one of those limits."]}, "run_times": {"this_property": ["r²SCAN+SOC single point with band energies, 3 runs (6 atoms, 160 k-points): from 20 s (bands at 19 k-points) to 29 s (bands at 80 k-points) on 4 vCPUs, summing to 74 s.", "BoltzTraP2, band interpolation and Boltzmann transport (6 atoms, 4 bands, 118 irreducible k-points): 7 s on 4 vCPUs (AMD EPYC).", "BoltzTraP2, band interpolation and search for valleys (6 atoms, 4 bands, 118 irreducible k-points): 4 s on 4 vCPUs (AMD EPYC).", "Together these used 5.7 vCPU-minutes."]}}